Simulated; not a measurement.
{"material": "amorphous SiO₂/largely crystalline HfO₂ with an oxide layer of 75% Rb and 25% Mg", "family": "dipole layers between amorphous silica and largely crystalline hafnia", "design": {"dopant": "Rb", "codopant": "Mg", "share": 25}, "added_cations_1e14_per_cm2": {"Mg": 1.81, "Rb": 5.44}, "method": "Learned potentials made this structure. NEP89 quenched the two films, and PET-MAD relaxed them, and then, with every mass set to 25 u, melted the middle of the stack at 5000 K, held it at 3200 K for 4.5 ps, cooled it to 1400 K in 9 ps and then to 100 K, and relaxed it. r²SCAN at 500 eV (PAW, Γ point, dipole correction) then relaxed it for up to 12 steps, towards 0.12 eV/Å. Atoms tagged 0 stayed where the potentials put them, and those tagged 2 moved as one body. The undoped stacks' and crystalline oxides' values were calculated beforehand in the DFT code, with the same PAW files. A threshold shift is the vacuum step of a blank, which is the same stack with a layer of HfO₂, less this stack's.", "check_against_measurements": "This method missed its check: for six elements, differences between mean shifts were 0.32 V off, where 0.25 was allowed and predicting no change gives 0.44. That supports a large change's direction, and not its size. The other quantities are unchecked. No measured shift was compared for Rb.", "limits": "There is no silicon channel, gate metal or fixed charge, and the layer was put at the interface by hand. The potentials have no explicit long-range electrostatics. PET-MAD's energies favour large dipoles more than r²SCAN's do, so it probably exaggerates differences between layers. The slab's free faces can set its gap. The melt's height is fixed by an assumed volume for each oxide, which the added thickness mostly repeats.", "note": "This is one small glass. Its step scatters from glass to glass by 0.6 to 1.2 V, depending on the layer, so only the mean of many is a prediction. A state's shares are as the DFT code divides it among the atoms, and another division would give other shares.", "zero_of_the_shifts": "The blank only adds HfO₂ to HfO₂, which should shift nothing, yet its vacuum step lies 0.26 ± 0.05 V from that of the stack with no layer, for an unknown cause. So the zero of these shifts is unsure by about that much, and those from the blank were mostly more negative than the measured ones.", "threshold_shift_of_all_cells_V": {"mean": -1.719, "standard_error": 0.12, "cells": 122, "mean_from_the_stack_with_no_layer": -1.463}, "r2SCAN": {"vacuum_step_hafnia_less_silica_eV": 0.328, "slab_gap_eV": 3.354, "highest_filled_state_shares": {"O": 0.91, "Si": 0.0, "Hf": 0.01, "Rb": 0.05, "Mg": 0.04}, "lowest_empty_state_shares": {"O": 0.61, "Si": 0.16, "Hf": 0.04, "Rb": 0.18, "Mg": 0.01}, "threshold_shift_V": -1.68, "largest_force_left_eV_per_angstrom": 0.118, "dopants": {"Mg": {"effective_coordination_number": 3.44, "oxygen_bond_angstrom": 1.915, "share_of_its_oxygens_on_Si": 0.0, "share_of_its_oxygens_on_Hf": 0.83}, "Rb": {"effective_coordination_number": 4.94, "oxygen_bond_angstrom": 2.893, "share_of_its_oxygens_on_Si": 0.39, "share_of_its_oxygens_on_Hf": 0.57}}, "Si_O_Si_bridges": 47, "oxygens_on_one_Si": 2, "O_O_bonds": 0}, "structure_from_the_learned_potentials": {"cell_angstrom": [10.5, 10.5, 29.0], "elements": "O O O O Si O O Si O Si O Si O O O O O Si Si O O Si Si Si O Si O O O Si O O O Si Si O O O Si O Si O O Si O Si O O Si O O O O O Si O O O O O O Si O Si Si O O O Si O O Si O O Hf O O O O O Hf O Hf Hf O O O Hf Hf O Hf Hf O O Hf Hf O O O O O O O O O Hf O O Hf Hf O O O O O O O Hf O O O Hf Hf Hf O Hf Hf O O O Hf O O O Hf O O O Hf O Hf O Hf O Rb O O O Rb O O Rb Rb Rb Rb Mg Mg", "tags": "1110101011001110101010100111111101010000011100000000000110011100111100011122121222121121222221111111221212212122121121211121112222122112211121221111111111111", "positions_angstrom": [[2.599, 6.096, 11.567], [7.686, 8.176, 9.766], [9.734, 2.321, 12.093], [5.884, 2.443, 5.549], [0.623, 1.707, 11.517], [0.564, 1.267, 5.464], [6.991, 2.178, 11.964], [8.22, 1.629, 8.349], [8.885, 5.97, 9.318], [3.69, 5.466, 10.514], [4.979, 0.571, 7.315], [3.121, 4.092, 7.732], [6.041, 0.066, 13.002], [0.41, 9.347, 9.765], [8.924, 9.306, 11.71], [8.508, 2.124, 5.31], [6.356, 8.15, 12.165], [9.2, 8.319, 5.927], [1.459, 8.346, 9.026], [8.0, 7.351, 5.321], [5.738, 0.646, 10.119], [5.835, 0.018, 8.568], [7.709, 8.145, 11.426], [1.862, 1.843, 8.827], [3.276, 1.653, 5.681], [4.361, 7.868, 9.065], [8.484, 1.995, 9.86], [3.131, 4.96, 9.095], [0.074, 5.342, 11.381], [1.106, 6.566, 11.171], [8.203, 4.263, 11.231], [1.086, 6.875, 9.589], [7.012, 6.582, 7.598], [9.025, 5.587, 10.881], [3.934, 6.487, 6.219], [2.99, 8.64, 9.548], [9.583, 1.3, 7.546], [5.411, 6.386, 5.525], [4.66, 1.943, 6.499], [0.157, 7.94, 5.277], [6.974, 6.236, 5.996], [0.691, 0.147, 11.999], [3.172, 1.995, 9.788], [8.347, 2.674, 11.293], [1.915, 0.639, 7.735], [9.534, 1.0, 5.943], [1.792, 3.168, 7.864], [2.84, 7.321, 5.36], [8.152, 7.243, 8.558], [7.395, 0.229, 8.161], [2.162, 9.77, 5.474], [4.149, 7.168, 7.661], [7.429, 4.682, 5.678], [3.195, 5.057, 6.444], [1.643, 8.293, 5.857], [4.399, 1.699, 12.095], [4.697, 6.697, 10.17], [9.048, 9.944, 5.675], [7.467, 2.858, 7.591], [8.536, 6.77, 11.836], [4.118, 4.095, 11.274], [5.861, 0.98, 11.754], [4.41, 3.12, 7.588], [1.981, 0.748, 6.09], [3.402, 2.622, 11.274], [0.648, 1.76, 9.892], [5.459, 8.981, 8.791], [1.933, 2.55, 12.033], [7.337, 3.072, 5.983], [9.196, 7.953, 7.529], [1.437, 8.235, 7.454], [10.496, 9.312, 11.355], [9.146, 3.469, 17.983], [0.477, 8.637, 20.013], [2.25, 0.53, 23.295], [0.497, 6.929, 23.719], [9.1, 0.94, 17.968], [2.253, 9.777, 21.71], [3.801, 2.1, 16.238], [5.751, 9.784, 21.707], [9.249, 0.532, 23.293], [5.75, 7.257, 21.908], [9.292, 10.031, 19.52], [5.75, 0.534, 23.291], [7.52, 5.914, 19.968], [7.509, 0.632, 19.921], [5.75, 2.007, 21.901], [7.516, 2.1, 18.531], [7.501, 8.371, 22.191], [7.501, 4.489, 23.664], [5.75, 5.784, 23.296], [0.502, 3.117, 22.193], [4.001, 4.488, 23.668], [0.402, 3.362, 20.022], [7.511, 7.349, 18.548], [0.33, 2.24, 18.097], [5.92, 0.956, 17.966], [5.896, 6.184, 18.007], [4.04, 5.86, 19.73], [2.243, 8.725, 17.96], [0.5, 4.487, 23.664], [9.251, 7.252, 21.898], [0.709, 0.605, 19.285], [7.503, 6.931, 23.718], [7.501, 8.653, 20.082], [7.501, 3.121, 22.19], [2.25, 7.25, 21.905], [5.859, 8.679, 18.053], [3.999, 8.369, 22.195], [9.27, 4.782, 19.59], [7.5, 9.739, 23.666], [0.499, 9.736, 23.662], [7.515, 3.376, 20.086], [2.25, 2.0, 21.903], [2.253, 3.242, 18.186], [4.033, 8.637, 20.01], [3.998, 6.93, 23.723], [5.759, 4.798, 19.59], [9.251, 2.003, 21.903], [9.134, 6.17, 17.98], [4.106, 3.362, 20.02], [2.25, 4.739, 19.579], [4.0, 3.12, 22.192], [4.092, 7.296, 18.153], [3.897, 7.307, 16.205], [2.257, 9.821, 19.612], [2.25, 5.78, 23.296], [5.75, 4.535, 21.709], [4.0, 1.68, 23.719], [4.002, 9.738, 23.668], [4.204, 2.259, 18.142], [7.499, 1.681, 23.716], [9.248, 9.78, 21.708], [9.158, 8.684, 18.055], [5.724, 10.031, 19.509], [9.251, 4.529, 21.707], [0.5, 1.678, 23.722], [0.469, 5.871, 19.746], [0.455, 7.299, 18.166], [5.889, 3.464, 18.015], [9.25, 5.783, 23.29], [0.594, 7.325, 16.196], [0.501, 8.366, 22.19], [2.252, 4.529, 21.712], [5.928, 8.664, 14.926], [0.748, 7.961, 11.957], [0.752, 1.91, 16.234], [3.807, 0.603, 19.282], [2.704, 4.805, 15.721], [2.25, 6.128, 18.07], [2.26, 9.873, 14.869], [5.98, 2.205, 14.75], [9.917, 9.972, 15.402], [3.585, 9.136, 12.509], [9.466, 5.278, 15.331], [2.344, 1.092, 15.552], [2.269, 8.334, 15.941]]}, "structure_after_r2SCAN": {"cell_angstrom": [10.5, 10.5, 29.0], "elements": "O O O O Si O O Si O Si O Si O O O O O Si Si O O Si Si Si O Si O O O Si O O O Si Si O O O Si O Si O O Si O Si O O Si O O O O O Si O O O O O O Si O Si Si O O O Si O O Si O O Hf O O O O O Hf O Hf Hf O O O Hf Hf O Hf Hf O O Hf Hf O O O O O O O O O Hf O O Hf Hf O O O O O O O Hf O O O Hf Hf Hf O Hf Hf O O O Hf O O O Hf O O O Hf O Hf O Hf O Rb O O O Rb O O Rb Rb Rb Rb Mg Mg", "tags": "1110101011001110101010100111111101010000011100000000000110011100111100011122121222121121222221111111221212212122121121211121112222122112211121221111111111111", "positions_angstrom": [[2.666, 6.085, 11.557], [7.7, 8.157, 9.782], [9.719, 2.312, 12.092], [5.884, 2.443, 5.549], [0.627, 1.705, 11.521], [0.564, 1.267, 5.464], [6.933, 2.304, 11.888], [8.22, 1.629, 8.349], [8.937, 5.965, 9.248], [3.738, 5.433, 10.507], [4.979, 0.571, 7.315], [3.121, 4.092, 7.732], [6.259, -0.006, 12.755], [0.463, 9.355, 9.762], [8.997, 9.303, 11.696], [8.508, 2.124, 5.31], [6.524, 7.953, 12.258], [9.2, 8.319, 5.927], [1.498, 8.347, 9.025], [8.0, 7.351, 5.321], [5.705, 0.735, 10.046], [5.835, 0.018, 8.568], [7.822, 8.106, 11.447], [1.862, 1.843, 8.827], [3.276, 1.653, 5.681], [4.392, 7.854, 9.061], [8.497, 1.965, 9.859], [3.15, 4.953, 9.091], [0.184, 5.278, 11.291], [1.174, 6.552, 11.163], [8.272, 4.282, 11.14], [1.143, 6.875, 9.581], [7.012, 6.582, 7.598], [9.139, 5.574, 10.804], [3.934, 6.487, 6.219], [3.031, 8.644, 9.525], [9.583, 1.3, 7.546], [5.411, 6.386, 5.525], [4.66, 1.943, 6.499], [0.157, 7.94, 5.277], [6.974, 6.236, 5.996], [0.73, 0.151, 12.011], [3.171, 1.978, 9.782], [8.345, 2.699, 11.263], [1.915, 0.639, 7.735], [9.534, 1.0, 5.943], [1.792, 3.168, 7.864], [2.84, 7.321, 5.36], [8.152, 7.243, 8.558], [7.395, 0.229, 8.161], [2.162, 9.77, 5.474], [4.149, 7.168, 7.661], [7.429, 4.682, 5.678], [3.195, 5.057, 6.444], [1.643, 8.293, 5.857], [4.383, 1.629, 12.102], [4.744, 6.67, 10.146], [9.048, 9.944, 5.675], [7.467, 2.858, 7.591], [8.758, 6.785, 11.756], [4.146, 4.047, 11.252], [5.878, 1.033, 11.679], [4.41, 3.12, 7.588], [1.981, 0.748, 6.09], [3.409, 2.582, 11.278], [0.65, 1.76, 9.894], [5.487, 8.976, 8.804], [1.934, 2.563, 12.024], [7.337, 3.072, 5.983], [9.196, 7.953, 7.529], [1.437, 8.235, 7.454], [10.568, 9.304, 11.354], [9.976, 2.601, 17.592], [1.327, 7.77, 19.617], [3.114, -0.337, 22.888], [1.361, 6.062, 23.312], [9.957, 0.066, 17.575], [3.117, 8.91, 21.304], [4.705, 1.223, 15.838], [6.614, 8.917, 21.3], [10.113, -0.336, 22.886], [6.614, 6.39, 21.501], [10.155, 9.143, 19.119], [6.614, -0.333, 22.884], [8.369, 5.059, 19.556], [8.368, -0.238, 19.539], [6.614, 1.14, 21.494], [8.371, 1.213, 18.166], [8.365, 7.504, 21.784], [8.364, 3.621, 23.257], [6.614, 4.916, 22.889], [1.365, 2.249, 21.786], [4.865, 3.62, 23.26], [1.25, 2.487, 19.596], [8.363, 6.468, 18.126], [1.167, 1.391, 17.706], [6.792, 0.063, 17.561], [6.732, 5.298, 17.607], [4.887, 4.984, 19.346], [3.073, 7.812, 17.603], [1.364, 3.619, 23.257], [10.114, 6.385, 21.491], [1.587, -0.28, 18.822], [8.367, 6.064, 23.311], [8.369, 7.784, 19.659], [8.365, 2.254, 21.783], [3.114, 6.382, 21.498], [6.718, 7.805, 17.655], [4.863, 7.502, 21.788], [10.117, 3.922, 19.196], [8.364, 8.871, 23.259], [1.362, 8.869, 23.254], [8.37, 2.523, 19.686], [3.114, 1.132, 21.496], [3.121, 2.323, 17.797], [4.899, 7.76, 19.599], [4.862, 6.062, 23.316], [6.612, 3.927, 19.19], [10.115, 1.135, 21.496], [9.993, 5.29, 17.584], [4.971, 2.484, 19.611], [3.115, 3.846, 19.168], [4.863, 2.253, 21.786], [4.936, 6.421, 17.774], [4.743, 6.534, 15.832], [3.111, 8.948, 19.224], [3.114, 4.913, 22.889], [6.613, 3.668, 21.302], [4.863, 0.812, 23.312], [4.865, 8.871, 23.261], [5.054, 1.373, 17.76], [8.363, 0.814, 23.309], [10.112, 8.913, 21.301], [10.033, 7.806, 17.652], [6.588, 9.143, 19.115], [10.115, 3.662, 21.3], [1.364, 0.81, 23.315], [1.337, 4.993, 19.34], [1.322, 6.411, 17.779], [6.744, 2.578, 17.612], [10.114, 4.915, 22.883], [1.444, 6.431, 15.806], [1.365, 7.499, 21.783], [3.116, 3.661, 21.304], [6.233, 8.722, 14.956], [0.822, 7.952, 11.945], [1.513, 1.271, 15.789], [4.668, -0.292, 18.863], [3.701, 4.017, 15.244], [3.121, 5.204, 17.64], [2.996, 9.128, 14.67], [7.073, 1.73, 14.756], [10.693, 9.068, 15.127], [4.009, 8.824, 12.291], [10.529, 4.096, 15.136], [3.113, 0.4, 15.192], [3.076, 7.499, 15.6]]}, "run_times": ["melt and quench of 2 cells with the learned potential PET-MAD, 64 runs (157 atoms): 2,213 to 6,063 s each on 4 vCPUs (AMD EPYC, Intel Xeon).", "r²SCAN relaxation, 122 runs (157 atoms): 121 to 1,077 s each on 16 vCPUs (AMD EPYC, Intel Xeon).", "HSE06 single point, 4 runs (157 atoms): 434 to 821 s each on 16 vCPUs (AMD EPYC, Intel Xeon)."]}